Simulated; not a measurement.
{"formula": "Sc4ZrNi", "space_group": "P4/mmm", "property": "plasma frequency and Fermi velocity", "method": {"name": "r²SCAN", "program": "The DFT code and BoltzTraP2 26.3.1", "known_error": "In our tests on 28 metals, its plasma frequencies missed the measured ones by 13% in the median and were mostly too high, most of all in the magnets Fe and FeSn, at 1.7 and 2.6 times the measured."}, "notes": ["BoltzTraP2 interpolated the bands from 396 irreducible k-points. The sums over the Fermi surface are at 300 K, without spin–orbit coupling. The plasma frequency is Drude's, unscreened. All electrons are taken to have one mean free path λ, which isn't calculated. Correlations that make electrons heavier are left out."], "values": {"plasma_frequency_eV": 3.34, "rms_fermi_velocity_1e5_m_per_s": 2.87, "resistivity_times_mean_free_path_1e-16_ohm_m2": 13.3, "lowest_plasma_frequency_eV": 2.97, "highest_plasma_frequency_eV": 3.52, "resistivity_times_mean_free_path_along_best_axis_1e-16_ohm_m2": 12.3, "resistivity_times_mean_free_path_along_worst_axis_1e-16_ohm_m2": 15.7}, "structure": {"cell": {"a": 3.169, "c": 12.979}, "sites": [["Sc", "2g", 0, 0, 0.3826], ["Sc", "2h", 0.5, 0.5, 0.1767], ["Zr", "1a", 0, 0, 0], ["Ni", "1d", 0.5, 0.5, 0.5]], "relaxed_in": "r²SCAN", "starting_structure": "a calculated one from the Alexandria database"}, "ground_state": {"method": "r²SCAN", "program": "dft", "energy_above_hull_meV_per_atom": 70, "magnetic_order": "none"}, "notes_on_the_results": {"notes": ["The plasma frequency is 3.52 eV in the ab plane and 2.97 along c, with a root mean square of 3.34. On their own k-mesh, these sums have 1.12 states per eV and atom at the Fermi level.", "The resistivity times λ is 12.3 × 10⁻¹⁶ Ω m² in the ab plane and 15.7 along c, with a harmonic mean of 13.3."]}, "run_times": {"this_property": ["r²SCAN single point with band energies, 2 runs (6 atoms, 324 k-points): 13 s (bands at 77 k-points) and 14 s (bands at 180 k-points) on 4 vCPUs (AMD EPYC).", "r²SCAN single point with band energies, 3 runs (6 atoms, 324 k-points): from 8 s (bands at 320 k-points) to 10 s (bands at 396 k-points) on 16 vCPUs (AMD EPYC), summing to 27 s.", "BoltzTraP2, band interpolation and Boltzmann transport, 3 runs (6 atoms, 6 bands): from 5 s (77 irreducible k-points) to 6 s (396 irreducible k-points) on 4 vCPUs (AMD EPYC), summing to 16 s.", "Together these used 10 vCPU-minutes."]}}